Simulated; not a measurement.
{"formula": "K2MgCdAs2", "space_group": "P-4m2", "property": "refractive index and optical absorption", "method": {"name": "r²SCAN+rVV10 by independent particles, moved to HSE06's gap, without excitons, local fields, phonons or spin–orbit coupling", "program": "dft", "known_error": "In our tests on 54 crystals with direct gaps over 1.2 eV, it missed the refractive index measured below the gap by 3% on average, while Abbe numbers were about a quarter too high, and absorption near the edge was often only half the measured."}, "notes": ["The onsets share the error of HSE06's gap. In our tests on 150 semiconductors to which it gave 1 to 4 eV, HSE06 missed the measured gap by 0.3 eV on average, and was up to about 1 eV too narrow in ionic ones."], "caution": "Some of these results are doubtful; see the notes after them.", "structure": {"cell": {"a": 4.519, "c": 7.814}, "sites": [["K", "2g", 0, 0.5, 0.3551], ["Mg", "1a", 0, 0, 0], ["Cd", "1b", 0.5, 0.5, 0], ["As", "2g", 0, 0.5, 0.7991]], "relaxed_in": "r²SCAN+rVV10", "starting_structure": "a calculated one from the Open Quantum Materials Database"}, "values": {"refractive_index_at_long_wavelengths": 2.73, "electronic_permittivity": 7.47, "refractive_index_at_589_nm": 3.11, "refractive_index_at_589_nm_by_polarisation": {"across c": 3.12, "along c": 3.09}, "birefringence_at_long_wavelengths": 0.113, "birefringence_at_589_nm": 0.029, "abbe_number": null, "onset_of_direct_absorption_at_1_per_μm_eV": 1.38, "onset_above_band_gap_eV": 0.08, "onset_of_direct_absorption_at_10_per_μm_eV": 2.56, "direct_absorption_at_589_nm_per_μm": 5.7, "efficiency_of_an_ideal_solar_cell_0.5_μm_thick_by_direct_absorption_percent": 29.8}, "ground_state": {"method": "r²SCAN+rVV10", "program": "dft", "energy_above_hull_meV_per_atom": 0, "magnetic_order": "none"}, "notes_on_the_results": {"notes": ["Every transition is moved up by 0.27 eV, which makes the least direct gap 1.33 eV, as in HSE06. The band gap in HSE06 is 1.30 eV, and without phonons nothing is absorbed between the two.", "The transition across r²SCAN+rVV10's least direct gap, at Γ, is allowed: its Kane energy 2|p|²/m is 4.87 eV, as a mean over polarisations (7.3 across c and 0.00 along c). That is summed over the 2 transitions within about 0.03 eV of the lowest.", "Some polarisation reaches 1 per μm at 1.36 eV, and at 1.82 eV all of them do, a spread of 0.47 eV. By axis, it is first reached at 1.36 eV across c and 1.82 eV along c.", "Up to 8 eV, the mean ε₂, smoothed by 0.1 eV, has a peak of 14 at 4.3 eV.", "Light of 589 nm lies above the direct gap, so the index there is the real part of a complex one, which we haven't tested and which can change fast with the wavelength. The mean index rises by 0.2044 from 656 to 486 nm, for an Abbe number of 10.3, which doesn't count, since the crystal absorbs at or near those wavelengths.", "Sunlight (AM1.5G) offers 35.9 mA/cm² above the band gap of 1.30 eV, of which a film 500 nm thick on a mirror, with no reflection at its front, absorbs 32.4. With only the radiative loss of a perfect absorber with that gap, a film's efficiency would be 29.8%.", "Spin–orbit coupling, which is left out, narrows the band gap by 0.09 eV, and may move the onsets by as much.", "The remaining notes are on the crystal's structure and ground state.", "At its size, the gap in r²SCAN+rVV10 is typically 20 to 40% too narrow, by our tests, and can be under half the real one."]}, "run_times": {"this_property": ["HSE06 single point with band energies (6 atoms, 108 k-points, bands at 1 k-point): 23 s on 16 vCPUs (Intel Xeon).", "r²SCAN+rVV10 single point with independent-particle optics (6 atoms, 100 k-points, 50-point k-mesh for the optics, 69 bands, k·p interpolation between the k-points): 16 s on 4 vCPUs (AMD EPYC).", "r²SCAN+rVV10 single point with independent-particle optics (6 atoms, 100 k-points, 1 k-point for the optics, 10 empty bands): 8 s on 4 vCPUs (AMD EPYC).", "Together these used 7.7 vCPU-minutes."]}}